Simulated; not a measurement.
{"formula": "Ti4Nb2C3Sb3", "space_group": "C2/c", "property": "electric field gradients and quadrupole couplings", "method": {"name": "r²SCAN", "program": "dft", "known_error": "In our tests on 74 crystals, 83 quadrupole couplings of various elements lay typically 10% from the measured ones, and within 25% four times in five, though small ones can be far off."}, "notes": ["The gradients are for atoms at rest. Vzz is the tensor's principal value of largest size. A coupling is the size of eQVzz/h, for the isotope's tabulated quadrupole moment Q (Stone, IAEA, INDC(NDS)-0833, 2021). A site's number counts its element's sites in the structure's order.", "Spin–orbit coupling is left out, which can move the gradients at and beside Sb. In our tests it moved some heavy elements' by next to nothing, and Bi's in Bi₂Se₃ by over half."], "caution": "Some of these results are doubtful; see the notes after them.", "values": {"sites": {"Ti1": {"Vzz_1e21_V_per_m2": 1.29, "asymmetry": 0.1, "isotope": "49Ti", "quadrupole_coupling_size_MHz": 7.69, "highest_NQR_line_MHz": 1.65}, "Ti2": {"Vzz_1e21_V_per_m2": 1.27, "asymmetry": 0.08, "isotope": "49Ti", "quadrupole_coupling_size_MHz": 7.61, "highest_NQR_line_MHz": 1.63}, "Nb": {"Vzz_1e21_V_per_m2": 3.19, "asymmetry": 0.14, "isotope": "93Nb", "quadrupole_coupling_size_MHz": 24.7, "highest_NQR_line_MHz": 4.11}, "C1": {"Vzz_1e21_V_per_m2": -0.43, "asymmetry": 0.27}, "C2": {"Vzz_1e21_V_per_m2": 0.2, "asymmetry": 0.39}, "Sb1": {"Vzz_1e21_V_per_m2": -21.8, "asymmetry": 0.23, "Vzz_axis": "at 41° to its shortest bond (to Ti)", "isotope": "121Sb", "quadrupole_coupling_size_MHz": 286, "highest_NQR_line_MHz": 84.9}, "Sb2": {"Vzz_1e21_V_per_m2": -22.3, "asymmetry": 0.2, "Vzz_axis": "at 41° to its shortest bond (to Ti)", "isotope": "121Sb", "quadrupole_coupling_size_MHz": 293, "highest_NQR_line_MHz": 87.3}}}, "structure": {"cell": {"a": 9.905, "b": 5.73, "c": 13.339, "beta": 104.33}, "sites": [["Ti", "8f", 0.1109, 0.082, 0.083], ["Ti", "8f", 0.2217, 0.0841, 0.4171], ["Nb", "8f", 0.056, 0.4164, 0.9169], ["C", "4c", 0.25, 0.25, 0], ["C", "8f", 0.0857, 0.243, 0.5001], ["Sb", "4e", 0, 0.9229, 0.25], ["Sb", "8f", 0.1701, 0.4131, 0.2502]], "relaxed_in": "r²SCAN", "starting_structure": "a calculated one from the Open Quantum Materials Database"}, "ground_state": {"method": "r²SCAN", "program": "dft", "energy_above_hull_meV_per_atom": 20, "magnetic_order": "none"}, "notes_on_the_results": {"notes": ["By Löwdin's projections, Sb1's p orbital along the axis of Vzz holds 1.35 electrons, and the two across it 1.12 each on average; Sb2's p orbital along the axis of Vzz holds 1.35 electrons, and the two across it 1.12 each on average. These counts move charge from anions to cations, so they compare only between sites with like neighbours, and to about 0.03 electron. In our tests such counts followed large changes of a gradient, but not always those of about 10%.", "At Ti1, Ti2, Nb, C1 and C2, a coarser mesh of k-points may change the gradient by up to a quarter, or by 0.04 × 10²¹ V/m² where it is small."]}, "run_times": {"this_property": ["r²SCAN single point with electric field gradients, 2 runs (24 atoms): 21 s (300 k-points) and 26 s (576 k-points) on 16 vCPUs (AMD EPYC).", "r²SCAN single point (24 atoms, 300 k-points): 40 s on 16 vCPUs (AMD EPYC).", "Together these used 23 vCPU-minutes."]}}